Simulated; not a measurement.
{"film": "amorphous In–Ga–Zn oxide (In:Ga:Zn = 2:1:1)", "defect": "one H in an oxygen vacancy", "series": "Single H atoms in oxygen vacancies in amorphous In–Ga–Zn oxide (In:Ga:Zn = 2:1:1), from site to site", "method": "Plane-wave PAW DFT in our DFT code, at the one k-point (¼, ¼, ¼) and at the film's own fixed lattice. r²SCAN found the structures, with the middle of a smooth cutoff at 330 eV in the searches and then at 540 eV. HSE06, DD-PBE0 and HISS are single points at those structures, at 510 eV. DD-PBE0 has 1/ε∞ = 0.267 of exact exchange, by the film's calculated ε∞, and HISS is a double range-separated hybrid. An even number of electrons was relaxed without spin, and then tested for a lower magnetic state in r²SCAN, but in the hybrids only at saddles with a narrow gap. \"HSE06, relaxed\" is no single point, but has each structure converged again in HSE06. At each charge DFT relaxed starting structures about the site, and for a full shell that stayed there a learned potential proposed more. The lowest form at the site was taken, which needn't be the lowest in the cell. Where hops were searched, it then settled, step by step, into any lower minimum that it reaches with its electrons kept, either over less than 0.2 eV or, if that minimum is no hop away, by a way no higher than its lowest hop. Values are for the settled form unless they say otherwise. Only forms with the H on metal were searched, and a hydroxyl beside trapped electrons may lie lower. Further electrons count as the defect's if a metal within 4.2 Å of the H has a good share of them, so their trap may be a new bond beside it. Some starts at −1 moved metals or an O by 1 to 3 Å to make room for one, and how fast such a form arises is unknown. The learned potential followed up only the first round of those starts, and only where that gave a new or lower form. A formation energy has the Fermi level at the conduction edge, counts O from ½O₂ and H from ½H₂ at rest, and has Kumagai and Oba's correction for a charge's images. A level (q/q′) is the Fermi level at which those charges tie. Levels are counted from the same method's conduction edge in the perfect cell, with its atoms at rest, so a negative one is in the gap and a positive one in the band. That edge is at Γ, from a 2×2×2 mesh. Electrons that spread over more than a quarter of the atoms are the band's, and give no value. Atoms' shares and charges, lengths and harmonic wavenumbers are r²SCAN's. A free energy adds the ideal gas and three modes for each atom that comes or goes, and no other change in the film's vibrations or edges. To see whether the glass itself had relaxed, each full shell's form was undone, with any missing O put back in the best of up to 25 holes. A form one hop away wasn't, and may include such a gain. It's the end of one of the lowest few hops, and others may end lower. In, Ga and Zn count as bonded to O within 2.65, 2.35 and 2.5 Å, and to H within 2.45, 2.2 and 2.25. A bond to O is broken or made if it passes that by 0.15 Å on both sides. Coordinates are in Å from the O, the vacant site, the H or the middle of two H.", "film's_making": "The film is modelled by 8 cubic, periodic and stoichiometric cells of 171 atoms, with no surface and no hydrogen of their own. A learned potential cooled each from a melt, at 10 K/ps from 1,900 to 700 K, at no pressure. r²SCAN relaxed the cells to zero pressure, though a cube keeps a shear stress of about 1 GPa, and aged them: it put a vacancy (neutral, and +2) or a proton at each O, or a hydride beside each metal atom, relaxed, undid that and relaxed again, and kept any form that was over 0.04 eV lower with no O–O or metal–metal bond. A wider search can still find lower ones. A sputtered or ALD film isn't made so, and its structure may differ.", "known_errors": "At 34 sites r²SCAN's search was repeated with twice the effort and another seed. Of their 60 forms, 49 kept their energy within 0.05 eV. Seven came out lower, by up to 0.4 eV (about 30% of r²SCAN's gap), and four higher, by up to 0.75. Forms in five compositions were relaxed again in cells eight times as large, in r²SCAN at the lower cutoff and with no new search. Some bare vacancies then gave their electrons to the band, and fell by 0.4 to 1.5 eV (30% of r²SCAN's gap or more), so the small cell can hold forms that a film wouldn't. They were all three neutral ones whose filled level lay within 0.3 eV of the conduction edge, three of 13 from there to 0.7, and seven of nine at +1 within 0.6, but none of 13 deeper forms. With electrons kept at the defect, 39 levels moved by 0.05 eV (root mean square; 4% of that gap), and 81 formation energies by 0.06, but 20 others, in which more than five atoms move over 0.5 Å, by 0.18 (15%). At the same structures, 16 r²SCAN levels differed in VASP by 0.04 eV, and 40 formation energies by 0.07 (root mean squares; 3 and 5% of the gap). From each method's conduction edge, 29 levels lay on average 0.57 eV higher in r²SCAN than in the RPA with G₀W₀'s edge, and 0.40 higher in HSE06 (19 and 14% of G₀W₀'s gap). DD-PBE0's and HISS's differed from the RPA's by 2 and 5% of it (root mean squares), though their gaps are 17% wider. Those tests were made before starts that rearrange the film were added at −1. With about twice the starts, that form's energy then stayed within 0.05 eV at 11 of 16 sites, fell at two, by up to 0.7 eV (about half of r²SCAN's gap), and rose at three, by up to 0.5. In cells eight times as large, 20 forms with two electrons trapped beside one H were relaxed again too. Five of the nine whose filled level lay over r²SCAN's conduction edge or within 0.3 eV of it gave them to the band, but none of 11 deeper ones. With their electrons kept, their levels moved by 0.05 eV (root mean square; 3% of r²SCAN's gap). ", "lab_check": "We found no measured thermodynamic level or formation energy of this defect in an amorphous film, so those and their trends with composition are unchecked. In crystalline ZnO, r²SCAN makes H on an O site a shallow donor, as is observed. Five of hydrogen's harmonic wavenumbers in crystalline ZnO and In₂O₃ were 5.3% from measured ones in r²SCAN (root mean square, with the stretches' anharmonicity taken out), which just misses our bar of 5%. This defect's two were 8% low and 5% high. HSE06's gap of amorphous InGaZnO₄ is 21% under measured ones, and DD-PBE0's and HISS's are 8 to 9% over.", "cell": {"atoms": "In36 Ga18 Zn18 O99", "side_Å": 13.01, "film's_density_g/cm³": 6.1}, "site": "cell 2, site 155 (In2GaZn), an O that was chosen at random, apart from its cell's others", "that_O_in_the_perfect_film": {"its_metals_(and_how_many_O_each_has)": "Ga at 1.91 Å (4 O), Zn at 2.09 Å (5 O), In at 2.16 Å (6 O), In at 2.17 Å (6 O)", "Bader_charge_e": -1.31, "electron's_potential_energy_over_the_mean_at_O_eV": -0.03, "atoms_within_3.5_Å_xyz": "O 0.00 0.00 0.00; Ga 1.00 -0.26 -1.61; Zn -0.79 -1.93 0.16; In -1.91 0.89 -0.51; In 0.07 0.56 2.10; O 0.53 -2.11 -1.50; O -1.32 2.09 1.25; O -1.70 -0.34 -2.24; O -2.65 -1.02 0.20; O 2.57 0.61 -1.08; O 1.97 -0.47 2.10; Zn 2.75 0.86 0.80; O -0.56 -1.53 2.55; O 1.55 2.25 1.65; O 0.55 0.53 -3.23; O -0.09 3.12 -1.43"}, "cell's_gap_eV": {"r²SCAN": 1.25, "HSE06": 2.3, "DD-PBE0": 3.16, "HISS": 3.23, "HSE06, relaxed": 2.42}, "calculated_static_permittivity_in_the_correction": 13.8, "charges": [{"charge": "+1", "starting_structures": "28", "hydrogen_is": "H on metal", "hydrogen": [{"nearest_O_Å": 2.608, "its_metals": "In at 1.97 Å (5 O), In at 2.11 Å (5 O), Zn at 2.16 Å (4 O)", "Bader_charge_e": -0.49}], "from_the_chosen_site_Å": 0.27, "film's_change": {"furthest_move": "Ga by 0.62 Å", "move_over_0.5_Å": "1 Ga", "bonds_made": "1 Ga–O"}, "atoms_within_3.5_Å_xyz": "H 0.00 0.00 0.00; In 0.14 0.54 1.88; In -1.73 0.94 -0.77; Zn -0.75 -2.01 -0.17; O -1.20 2.11 0.96; O -2.46 -0.96 -0.03; O 0.64 -2.03 -1.70; Ga 1.50 -0.48 -2.29; O 2.06 -0.47 1.84; O -0.45 -1.55 2.33; O -1.55 -0.29 -2.46; O 2.55 0.70 -1.34; Zn 2.83 0.84 0.54; O 1.64 2.24 1.39", "H's_wavenumbers_cm⁻¹": [1111, 957, 667], "formation_energy_eV": {"r²SCAN": 3.02, "HSE06": 3.01, "DD-PBE0": 3.4, "HISS": 3.66, "HSE06, relaxed": 3.07}, "of_which_the_images'_correction_in_r²SCAN_eV": 0.1, "a_lower_form_one_hop_away": {"hop": "from H on metal to a hydroxyl", "barrier_in_r²SCAN_eV": 1.11, "formation_energy_eV": {"r²SCAN": 2.68, "HSE06": 2.63, "DD-PBE0": 3.04, "HISS": 3.44, "HSE06, relaxed": 2.69}}, "to_add_for_a_free_energy_eV": {"for its O, against 0.2 bar of O₂": {"100 °C": -0.39}, "for its H, against 0.05 bar of H₂": {"100 °C": 0.28, "250 °C": 0.41}, "note": "Those two gases can't be in equilibrium together. In H₂, water sets a far lower potential for O, which wasn't calculated."}}, {"charge": "0", "starting_structures": "10, of which 9 gave electrons to the conduction band", "hydrogen_is": "H on metal", "hydrogen": [{"nearest_O_Å": 2.585, "its_metals": "In at 1.99 Å (5 O), In at 2.03 Å (5 O)", "Bader_charge_e": -0.49}], "trapped_electrons": {"of_the_highest_filled_level": "Ga with 3 O has 37% (and gains 0.63 e)"}, "from_the_chosen_site_Å": 0.23, "film's_change": {"furthest_move": "O by 2.36 Å", "move_over_0.5_Å": "2 O, 1 Ga and 1 Zn", "bonds_broken": "1 In–O, 1 Ga–O and 1 Zn–O", "bonds_made": "2 Ga–O"}, "trapped_electrons'_Kohn–Sham_level_eV": {"r²SCAN": -0.29, "HSE06": -0.85, "DD-PBE0": -1.65, "HISS": -1.49, "HSE06, relaxed": -0.88}, "formation_energy_eV": {"r²SCAN": 5.86, "HSE06": 5.78, "DD-PBE0": 5.82, "HISS": 6.19, "HSE06, relaxed": 5.79}}, {"charge": "−1", "starting_structures": "110, of which 86 gave electrons to the conduction band and 4 trapped their charge elsewhere in the film", "hydrogen_is": "H on metal", "hydrogen": [{"nearest_O_Å": 2.575, "its_metals": "Ga at 1.62 Å (3 O), In at 2.02 Å (5 O)", "Bader_charge_e": -0.48}], "trapped_electrons": {"of_the_highest_filled_level": "In with 4 O has 31% (and gains 0.91 e)"}, "from_the_chosen_site_Å": 0.72, "film's_change": {"furthest_move": "O by 1.16 Å", "move_over_0.5_Å": "3 O and 2 Zn", "bonds_broken": "1 In–O and 1 Zn–O", "bonds_made": "2 Zn–O"}, "atoms_within_3.5_Å_xyz": "H 0.00 0.00 0.00; Ga 0.86 -0.68 -1.20; In -1.99 0.35 0.07; O 2.50 0.05 -0.63; O -1.76 -0.82 -1.77; O 0.36 -2.53 -0.85; In -0.29 -0.03 2.70; Zn 2.50 0.38 1.28; O -0.12 2.66 -1.05; O 0.49 -0.01 -2.87; Zn -0.85 -2.76 0.77; O 1.34 1.79 2.05; O -1.77 2.13 1.29; O -2.58 -1.70 0.66; O 1.73 -1.00 2.51; In 0.07 3.19 1.04", "H's_wavenumbers_cm⁻¹": [1646, 977, 611], "trapped_electrons'_Kohn–Sham_level_eV": {"r²SCAN": 0.37, "HSE06": 0.01, "DD-PBE0": -0.7, "HISS": -0.3, "HSE06, relaxed": -0.28}, "formation_energy_eV": {"r²SCAN": 4.92, "HSE06": 4.66, "DD-PBE0": 4.37, "HISS": 4.88, "HSE06, relaxed": 4.57}, "of_which_the_images'_correction_in_r²SCAN_eV": 0.08, "to_add_for_a_free_energy_eV": {"for its O, against 0.2 bar of O₂": {"100 °C": -0.39}, "for its H, against 0.05 bar of H₂": {"100 °C": 0.32}, "note": "Those two gases can't be in equilibrium together. In H₂, water sets a far lower potential for O, which wasn't calculated."}}], "level_(+1/−1)_from_the_conduction_edge_eV": {"r²SCAN": 0.95, "HSE06": 0.83, "DD-PBE0": 0.49, "HISS": 0.61, "HSE06, relaxed": 0.75}, "that_level_with_the_lower_forms_one_hop_away_eV": {"r²SCAN": 1.12, "HSE06": 1.01, "DD-PBE0": 0.67, "HISS": 0.72, "HSE06, relaxed": 0.94}, "stable_charge_at_the_conduction_edge,_before_any_hop": {"r²SCAN": "+1", "HSE06": "+1", "DD-PBE0": "+1", "HISS": "+1", "HSE06, relaxed": "+1"}, "those_methods_agree_on_it": true, "formation_energy_of_this_site's_vacancy_with_no_H,_before_any_settling_elsewhere,_by_charge_eV": {"+2": {"r²SCAN": 2.98, "HSE06": 3.13, "DD-PBE0": 3.9, "HISS": 4.18, "HSE06, relaxed": 3.23}, "0": {"r²SCAN": 4.18, "HSE06": 4.01, "DD-PBE0": 4.09, "HISS": 4.59, "HSE06, relaxed": 4.0}}, "energy_of_filling_it_from_H₂,_for_each_H,_with_electrons_at_the_conduction_edge_eV": {"from charge 0 to +1": {"r²SCAN": -1.16, "HSE06": -1.0, "DD-PBE0": -0.69, "HISS": -0.93, "HSE06, relaxed": -0.94}, "from charge +2 to +1": {"r²SCAN": 0.03, "HSE06": -0.12, "DD-PBE0": -0.5, "HISS": -0.52, "HSE06, relaxed": -0.17}}, "notes": ["At charge 0, in r²SCAN, the highest filled level lies over the conduction edge or within 0.6 eV of it, so in a larger cell the band may take its electrons.", "At charge 0, the form given is a separate and much higher structure, and not the lowest charge's form with one electron fewer, so no level is taken from it.", "At charge −1, in r²SCAN, HSE06, HISS and relaxed HSE06, the highest filled level lies over the conduction edge or within 0.3 eV of it, so in a larger cell the band may take its electrons.", "At charge −1, the film doesn't go back once the defect is undone, but in r²SCAN stays 0.06 eV over where it began."], "note_on_the_runs": "A run of rough relaxations has up to four, with the time of all and the steps of the longest.", "run_times": ["rough r²SCAN relaxations of a search, in our DFT code, 15 runs (171 atoms): 37 to 472 s each on 8 vCPUs (AMD EPYC, Intel Xeon).", "relaxations with a learned potential, and not DFT (171 atoms): 7 s on one shared H100.", "rough r²SCAN relaxations of a search, in our DFT code, 50 runs (171 atoms): 104 to 2,942 s each on 4 vCPUs (AMD EPYC, AMD EPYC 9755, Intel Xeon).", "r²SCAN relaxation and single point, in our DFT code, 6 runs (171 atoms): 267 to 634 s each on 8 vCPUs (AMD EPYC, AMD EPYC 9755, Intel Xeon).", "single points in HSE06, DD-PBE0, HISS, with the search for lower states, in our DFT code, 4 runs (171 atoms): 42 to 103 s each on one H100.", "HSE06 relaxation and single point, in our DFT code, 3 runs (171 atoms): 25 to 49 s each on one H100.", "single points in HSE06, DD-PBE0, HISS, with the search for lower states, in our DFT code (171 atoms): 47 s on one H200.", "HSE06 relaxation and single point, in our DFT code, 2 runs (171 atoms): 21 to 31 s each on one H200.", "r²SCAN force constants by finite differences, in our DFT code, 3 runs (171 atoms): 258 to 320 s each on 8 vCPUs (AMD EPYC, AMD EPYC 9755).", "the molecule O₂ in each method, in our DFT code (2 atoms): 291 s on 8 vCPUs (AMD EPYC).", "the molecule H₂ in each method, in our DFT code (2 atoms): 179 s on 8 vCPUs (AMD EPYC).", "single points in r²SCAN, HSE06, DD-PBE0, HISS, with the search for lower states, in our DFT code (171 atoms): 126 s on one H200.", "single points in HSE06, with the search for lower states, in our DFT code (171 atoms): 46 s on one H200."]}